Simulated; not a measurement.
{"formula": "Tl2AgPuCl6", "space_group": "P2_1/c", "property": "magnetic ordering temperature, exchange couplings and magnons", "method": {"name": "r²SCAN+U (U = 1 eV on Pu) fit to collinear orders' energies, with a classical Monte Carlo", "program": "The DFT code and UppASD 6.0.2", "known_error": "Our tests had too few crystals with such spins to give its error."}, "notes": ["These values belong to the calculated collinear order, which may well not be the real one, and another order would have others.", "The couplings are from the energies of collinear orders, with the relaxed crystal held. 13 runs were made, in cells of up to 40 atoms. The k-meshes have 12 to 24 points.", "The Curie–Weiss temperature is much rougher than an ordering temperature, and can have the wrong sign where couplings compete.", "With the same couplings, quantum spins S would have mean-field and Curie–Weiss temperatures (S + 1)/S times as large as these classical ones.", "With a U the couplings and magnons may still be too strong. Classical spins order too low, which can hide that in the temperature.", "The remaining notes are on the crystal's structure and ground state.", "With spin–orbit coupling a gap in r²SCAN+U is usually too narrow, so it needn't be nearer the real one than the gap without.", "r²SCAN+U can choose the wrong magnetic order, or give one to a crystal that really has none."], "caution": "The crystal's structure or ground state is in some doubt; see the notes after the results.", "structure": {"cell": {"a": 7.239, "b": 7.711, "c": 12.667, "beta": 123.82}, "sites": [["Tl", "4e", 0.2231, 0.0745, 0.7486], ["Ag", "2a", 0, 0, 0], ["Pu", "2d", 0.5, 0, 0.5], ["Cl", "4e", 0.1467, 0.1921, 0.4539], ["Cl", "4e", 0.2663, 0.7014, 0.4547], ["Cl", "4e", 0.3423, 0.02, 0.247]], "relaxed_in": "r²SCAN+U (U = 1 eV on Pu)", "starting_structure": "a calculated one from the Alexandria database"}, "values": {"curie_temperature_K": null}, "ground_state": {"method": "r²SCAN+U", "program": "dft", "energy_above_hull_meV_per_atom": 30, "magnetic_order": "ferromagnetic", "kind_of_order_is_decided_in_this_method": false}, "notes_on_the_results": {"notes": ["Because of the f moments of Pu, none of the figures below is given as a value.", "They are fitted to E = −Σ J e·e over pairs of unit vectors, so a positive J favours parallel spins. There are 4 couplings, out to 7.7 Å, which take in those of longer bonds. Of the couplings, 1 is too small to tell from none, and taken as none. The fit misses the energies by 0.01 meV per spin, where those energies span 0.24 meV per spin. The spins are Pu 5.0 μB, by the orders' net moments. Spin–orbit coupling is left out, and the functional describes the f moments of Pu badly, so what follows may be far from the truth.", "The chief couplings in meV, each with the first atom's number of such neighbours: Pu–Pu +0.03 (4 at 7.42 Å), +0.02 (4 at 7.51 Å), +0.02 (2 at 7.71 Å).", "All of one atom's couplings add up to: Pu +0.26 meV.", "In the model this order is stable against every small turn, so no spiral, canting or other order lies lower.", "In a classical Monte Carlo (UppASD) it orders at 0.77 K, against 1.00 K in mean field. The Curie–Weiss temperature is +1.00 K for these classical spins.", "Magnons, by UppASD's linear spin-wave theory without anisotropy: their band is 0.18 meV wide, and the stiffness D of ħω = Dq² is 0.91 meV Å², the geometric mean of three principal values that run from 0.57 to 1.3. That is an exchange stiffness A of 0.01 pJ/m.", "The remaining notes are on the crystal's structure and ground state.", "The ground state's moments on plutonium are the spins alone, without the orbital moments that spin–orbit coupling brings. The real moments on plutonium, and their order, may be quite different, or they may vanish.", "The magnetic order is undecided, since the lowest states are too close to rank with confidence. The spins lie 7.2 Å or more apart and hardly couple, so they would be paramagnetic at all but the lowest temperatures."]}, "run_times": {"this_property": ["r²SCAN+U single point, 13 runs (spin-polarised): from 40 s (20 atoms, 24 k-points) to 3.1 min (40 atoms, 12 k-points) on 16 vCPUs (Intel Xeon), summing to 23 min.", "UppASD, classical Heisenberg Monte Carlo temperature scan with the model's ground state and spin waves (2 spins and 10 couplings per cell, supercells of some thousands of spins): 18 s on 16 vCPUs (AMD EPYC).", "Together these used 6.2 vCPU-hours."]}}